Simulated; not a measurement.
{"formula": "BeZnSn2As4", "space_group": "I-4", "property": "self-trapping of a carrier as a small polaron", "of": {"carrier": "hole"}, "method": {"name": "r²SCAN supercell at one k-point, searched from several distortions in PBEsol, with the carrier's self-interaction avoided by taking its energy from an orbital of the distorted, neutral cell and its forces from a run with a twentieth of it", "program": "VASP 6.6.1, with our DFT code for the permittivities", "known_error": "In 34 cases in oxides and halides, of which only three were free holes, it agreed with measurement on whether a carrier traps itself."}, "notes": ["A starting distortion around a single atom was calculated for As and Sn, and for no other element.", "Only a few of the crystal's bonds and sites were distorted, so a trap elsewhere isn't ruled out.", "The values leave out spin–orbit coupling.", "The remaining notes are on the crystal's structure and ground state.", "With spin–orbit coupling a gap in r²SCAN is usually too narrow, so it needn't be nearer the real one than the gap without."], "structure": {"cell": {"a": 5.73, "c": 11.554}, "sites": [["Be", "2a", 0, 0, 0], ["Zn", "2c", 0, 0.5, 0.25], ["Sn", "2b", 0, 0, 0.5], ["Sn", "2d", 0, 0.5, 0.75], ["As", "8g", 0.2119, 0.2362, 0.1197]], "relaxed_in": "r²SCAN", "starting_structure": "a calculated one from the Open Quantum Materials Database"}, "values": {"trapping_energy_eV": 0.0}, "ground_state": {"method": "r²SCAN", "program": "our DFT code", "energy_above_hull_meV_per_atom": 5, "magnetic_order": "none"}, "notes_on_the_results": {"notes": ["The supercell has 48 atoms, and its images lie 10.7 Å apart. In that cell, at one mean-value k-point, away from Γ, VASP relaxed three starting distortions with PBEsol, in which none bound the hole, and then the likeliest of them with r²SCAN. In r²SCAN, at that k-point, the undistorted cell's highest filled orbital is 70% on As, 14% on Sn and 12% on Zn, counting only what lies within spheres about the atoms.", "No self-trapped hole was found. From the likeliest starting structure it spread too far to count as localised in both functionals, even when the forces that it exerts on the atoms were artificially increased. So the trapping energy is given as 0. A large polaron, wider than the cell, isn't ruled out.", "The remaining notes are on the crystal's structure and ground state.", "At its size, the gap in r²SCAN is typically 20 to 40% too narrow, by our tests, and can be under half the real one."]}, "run_times": {"this_property": ["Our DFT code, r²SCAN single point (8 atoms, 4×4×4 k-mesh): 10 s on 4 vCPUs (Intel Xeon Platinum 8488C).", "Our DFT code, r²SCAN DFPT Γ-point phonons, permittivity and Born charges with their ground state (8 atoms, 200 k-points, further k-points of its own for the field's response): 5.3 min on 4 vCPUs (Intel Xeon 6975P-C)."]}}